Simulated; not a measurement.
{"formula": "W5RuIr4", "space_group": "P4/mmm", "property": "plasma frequency and Fermi velocity", "method": {"name": "r²SCAN", "program": "The DFT code and BoltzTraP2 26.3.1", "known_error": "In our tests on 28 metals, its plasma frequencies missed the measured ones by 13% in the median and were mostly too high, most of all in the magnets Fe and FeSn, at 1.7 and 2.6 times the measured."}, "notes": ["BoltzTraP2 interpolated the bands from 918 irreducible k-points. The sums over the Fermi surface are at 300 K, without spin–orbit coupling. The plasma frequency is Drude's, unscreened. All electrons are taken to have one mean free path λ, which isn't calculated. Correlations that make electrons heavier are left out."], "structure": {"cell": {"a": 2.762, "c": 19.467}, "sites": [["W", "1a", 0, 0, 0], ["W", "2g", 0, 0, 0.2007], ["W", "2g", 0, 0, 0.4017], ["Ru", "1d", 0.5, 0.5, 0.5], ["Ir", "2h", 0.5, 0.5, 0.1003], ["Ir", "2h", 0.5, 0.5, 0.3001]], "relaxed_in": "r²SCAN", "starting_structure": "a calculated one from the Alexandria database"}, "values": {"plasma_frequency_eV": 6.83, "rms_fermi_velocity_1e5_m_per_s": 7.19, "resistivity_times_mean_free_path_1e-16_ohm_m2": 8.04, "lowest_plasma_frequency_eV": 4.76, "highest_plasma_frequency_eV": 7.65, "resistivity_times_mean_free_path_along_best_axis_1e-16_ohm_m2": 6.29, "resistivity_times_mean_free_path_along_worst_axis_1e-16_ohm_m2": 18.2}, "ground_state": {"method": "r²SCAN", "program": "dft", "energy_above_hull_meV_per_atom": 44, "magnetic_order": "none"}, "notes_on_the_results": {"notes": ["The plasma frequency is 7.65 eV in the ab plane and 4.76 along c, with a root mean square of 6.83. On their own k-mesh, these sums have 0.51 states per eV and atom at the Fermi level.", "The resistivity times λ is 6.29 × 10⁻¹⁶ Ω m² in the ab plane and 18.2 along c, with a harmonic mean of 8.04."]}, "run_times": {"this_property": ["r²SCAN single point with band energies (10 atoms, 288 k-points, bands at 77 k-points): 19 s on 4 vCPUs (Intel Xeon).", "r²SCAN single point with band energies, 6 runs (10 atoms, 288 k-points): from 12 s to 28 s (both of those: bands at 320 k-points) on 16 vCPUs, summing to 1.9 min.", "BoltzTraP2, band interpolation and Boltzmann transport, 4 runs (10 atoms): from 19 s (15 bands, 77 irreducible k-points) to 35 s (15 bands, 918 irreducible k-points) on 4 vCPUs (Intel Xeon), summing to 1.7 min.", "Together these used 39 vCPU-minutes."]}}